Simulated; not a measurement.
{"formula": "Y3SnS2", "space_group": "P-3m1", "property": "relaxed structure and formation energy", "method": {"name": "r²SCAN", "program": "dft", "known_error": "On compounds other than oxides and halides in our tests, it missed measured formation enthalpies by 0.06 eV per atom and volumes by 1.6% on average. Its competing phases and elements may have used any of our builds. Put on one zero, their energies agreed within 0.13 meV per atom in nine of ten, but about one magnetic run in fifty ended in another state."}, "notes": ["A learned potential took the relaxation's first steps, and DFT finished it. No distortion of lower symmetry was looked for, except any that an order of spins or orbitals brings, so the crystal may be unstable against one.", "The values with spin–orbit coupling rest on a further run, with no atom moved. All the others leave it out.", "The hull is built from a list of measured and predicted phases of these elements, in the same method. Most of those were relaxed by a learned potential and then loosely by DFT, which in a few left the potential's cell as it was.", "In our tests the cohesive energies of 22 transition metals missed by 0.4 eV per atom on average, and a compound carries its elements' errors in proportion.", "The states at the Fermi level are averaged over about 0.1 eV.", "A label such as Y1 counts that element's sites, in the structure's order.", "The formation energy is relative to hcp Y (ferromagnetic in r²SCAN, unlike the real metal; the moments lower that metal by about 40 meV per Y atom), grey Sn and orthorhombic S₈."], "structure": {"cell": {"a": 3.99, "c": 10.368}, "sites": [["Y", "1a", 0, 0, 0], ["Y", "2d", "1/3", "2/3", 0.3042], ["Sn", "1b", 0, 0, 0.5], ["S", "2d", "1/3", "2/3", 0.8477]], "relaxed_in": "r²SCAN", "before_relaxation": {"source": "a guess, made by putting other elements into another crystal's structure, and relaxing or resizing it with learned potentials", "space_group": "P-3m1", "cell": {"a": 3.932, "c": 10.625}, "sites": [["Y", "1a", 0, 0, 0], ["Y", "2d", "1/3", "2/3", 0.2973], ["Sn", "1b", 0, 0, 0.5], ["S", "2d", "1/3", "2/3", 0.8515]]}}, "values": {"formation_energy_eV_per_atom": -1.742, "energy_above_hull_meV_per_atom": 86, "cohesive_energy_eV_per_atom": 5.33, "band_gap_eV": 0.0, "states_at_fermi_level_per_eV_per_atom": 0.6, "unenhanced_sommerfeld_coefficient_mJ_per_K2_per_mol_of_atoms": 1.41, "density_g_per_cm3": 5.22, "volume_Å3_per_atom": 23.82, "magnetic_order": "none", "formation_energy_with_spin_orbit_eV_per_atom": -1.744, "band_gap_with_spin_orbit_eV": 0.0, "states_at_fermi_level_with_spin_orbit_per_eV_per_atom": 0.6, "dimensions_of_bonding": 3, "is_polar": false, "nearest_neighbours_Å": {"Y–S": 2.79, "Y–Sn": 3.07}, "neighbours": {"Y1": "6 S at 2.79 Å [YS₆ octahedron]", "Y2": "3 S at 2.79 Å and 3 Sn at 3.07 Å", "Sn": "6 Y at 3.07 Å [octahedron, angles 81 to 99°]", "S": "6 Y at 2.79 Å [SY₆ octahedron]"}, "shortest_distances_of_other_pairs_Å": {"Y–Y": 3.91, "Sn–Sn": 3.99}, "lowest_mixture_of_other_formulas": [{"formula": "Y5S6", "space_group": "C2/m", "share_of_atoms": 0.516, "formation_energy_eV_per_atom": -2.368, "structure_is_from": "Alexandria"}, {"formula": "Y5Sn3S", "space_group": "P6_3/mcm", "share_of_atoms": 0.469, "formation_energy_eV_per_atom": -1.273, "structure_is_by_analogy": true}, {"formula": "YSn2", "space_group": "Cmcm", "share_of_atoms": 0.016, "formation_energy_eV_per_atom": -0.639, "structure_is_from": "the Materials Project"}], "energy_above_that_mixture_meV_per_atom": 86}, "notes_on_the_results": {"notes": ["Through its 6 S, Y1 shares edges with 12 Y, and corners with 6 Y (Y–S–Y 180°). Through its 3 S, Y2 shares edges with 3 Y, and corners with 9 Y (Y–S–Y 91 to 180°). That count leaves out Sn.", "Another structure of this formula, one built by analogy with a form of Y₃SiS₂, in space group Immm, lies 30 meV per atom below the crystal. That structure has a formation energy of −1.773 eV per atom and 24.3 Å³ per atom, and is listed with 6 atoms in its primitive cell. On its own mesh of k-points, that structure's gap is zero in r²SCAN.", "The relaxed crystal is itself among the listed phases, one built by analogy with a form of Y₃GeS₂.", "No lower state came from starting with parallel or opposed spins."]}, "run_times": {"relaxation_and_ground_state": ["The learned potential PET-MAD, first guess at the structure, which DFT may not use (6 atoms): 9 s on 4 vCPUs (AMD EPYC).", "r²SCAN single point, 8 runs: from 5 s (6 atoms, 243 k-points, light settings) to 28 s (12 atoms, 144 k-points, spin-polarised, light settings) on 4 vCPUs (Intel Xeon), summing to 1.7 min.", "r²SCAN single point, 2 runs (12 atoms, 144 k-points, spin-polarised, light settings): 17 to 19 s each on 16 vCPUs (Intel Xeon).", "r²SCAN relaxation (6 atoms, 400 k-points, 6 steps): 22 s on 4 vCPUs (Intel Xeon).", "r²SCAN relaxation (6 atoms, 735 k-points, 6 steps): 13 s on 16 vCPUs (Intel Xeon).", "r²SCAN single point with band energies (6 atoms, 400 k-points, bands at 235 k-points): 9 s on 16 vCPUs (Intel Xeon).", "r²SCAN single point with density of states (6 atoms, 144 k-points, 1,152-point k-mesh for the density of states): 12 s on 4 vCPUs (Intel Xeon).", "r²SCAN+SOC single point with density of states (6 atoms, 144 k-points, 1,152-point k-mesh for the density of states): 24 s on 16 vCPUs (Intel Xeon).", "Together these used 32 vCPU-minutes."]}}